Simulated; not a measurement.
{"formula": "Y4InGa12", "space_group": "Im-3m", "property": "relaxed structure and formation energy", "method": {"name": "r²SCAN", "program": "dft", "known_error": "On alloys and other crystals with few anions or none in our tests, it missed measured formation enthalpies by 0.05 eV per atom and volumes by 1.5% on average. Its competing phases and elements may have used any of our builds. Put on one zero, their energies agreed within 0.13 meV per atom in nine of ten, but about one magnetic run in fifty ended in another state."}, "notes": ["A learned potential took the relaxation's first steps, and DFT finished it. No distortion of lower symmetry was looked for, except any that an order of spins or orbitals brings, so the crystal may be unstable against one.", "The hull is built from a list of measured and predicted phases of these elements, in the same method. Most of those were relaxed by a learned potential and then loosely by DFT, which in a few left the potential's cell as it was.", "In our tests the cohesive energies of 22 transition metals missed by 0.4 eV per atom on average, and a compound carries its elements' errors in proportion.", "The states at the Fermi level are averaged over about 0.1 eV.", "A label such as Ga1 counts that element's sites, in the structure's order.", "The formation energy is relative to hcp Y (ferromagnetic in r²SCAN, unlike the real metal; the moments lower that metal by about 40 meV per Y atom), tetragonal In and α-Ga.", "Our list of phases has no other structure of this formula, so none was compared."], "structure": {"cell": {"a": 8.746}, "sites": [["Y", "8c", 0.25, 0.25, 0.25], ["In", "2a", 0, 0, 0], ["Ga", "12d", 0.25, 0, 0.5], ["Ga", "12e", 0.321, 0, 0]], "relaxed_in": "r²SCAN", "before_relaxation": {"source": "a calculated one from the Alexandria database", "space_group": "Im-3m", "cell": {"a": 8.832}, "sites": [["Y", "8c", 0.25, 0.25, 0.25], ["In", "2a", 0, 0, 0], ["Ga", "12d", 0.25, 0, 0.5], ["Ga", "12e", 0.3179, 0, 0]]}}, "values": {"formation_energy_eV_per_atom": -0.507, "energy_above_hull_meV_per_atom": 47, "cohesive_energy_eV_per_atom": 3.62, "band_gap_eV": 0.0, "states_at_fermi_level_per_eV_per_atom": 0.44, "unenhanced_sommerfeld_coefficient_mJ_per_K2_per_mol_of_atoms": 1.03, "density_g_per_cm3": 6.49, "volume_Å3_per_atom": 19.67, "magnetic_order": "none", "dimensions_of_bonding": 3, "is_polar": false, "nearest_neighbours_Å": {"Ga–Ga": 2.69, "In–Ga": 2.81, "Y–Ga": 3.09}, "neighbours": {"Y": "12 Ga (6 at 3.09 and 6 at 3.15 Å) [distorted cuboctahedron]", "In": "6 Ga at 2.81 Å [octahedron]", "Ga1": "8 Ga (4 at 2.69 and 4 at 3.09 Å) and 4 Y at 3.09 Å [distorted cuboctahedron]", "Ga2": "4 Ga at 2.69 Å, 1 In at 2.81 Å and 4 Y at 3.15 Å [1 more Ga at 3.13 Å]"}, "shortest_distances_of_other_pairs_Å": {"Y–In": 3.79}, "lowest_mixture_of_other_formulas": [{"formula": "Y3Ga8", "space_group": "C2/m", "share_of_atoms": 0.776, "formation_energy_eV_per_atom": -0.64, "structure_is_by_analogy": true}, {"formula": "YGa6", "space_group": "P4/nbm", "share_of_atoms": 0.165, "formation_energy_eV_per_atom": -0.345, "structure_is_from": "the Materials Project"}, {"formula": "In", "share_of_atoms": 0.059}], "energy_above_that_mixture_meV_per_atom": 47}, "notes_on_the_results": {"notes": ["No lower state came from starting with parallel or opposed spins."]}, "run_times": {"relaxation_and_ground_state": ["The learned potential PET-MAD, first guess at the structure, which DFT may not use (17 atoms): 13 s on 4 vCPUs (AMD EPYC).", "r²SCAN single point, 6 runs (17 atoms): from 10 s (5×5×5 k-mesh, light settings) to 36 s (7×7×7 k-mesh) on 4 vCPUs (Intel Xeon), summing to 2.0 min.", "r²SCAN single point, 3 runs (spin-polarised, light settings): from 14 s to 21 s (both of those: 34 atoms, 54 k-points) on 16 vCPUs (Intel Xeon), summing to 56 s.", "r²SCAN relaxation (17 atoms, 5×5×5 k-mesh, 4 steps): 4 s on 16 vCPUs (AMD EPYC).", "r²SCAN single point with band energies (17 atoms, 6×6×6 k-mesh, bands at 47 k-points): 34 s on 16 vCPUs (Intel Xeon).", "Together these used 34 vCPU-minutes."]}}